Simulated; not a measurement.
{"formula": "Ba2MnUO6", "space_group": "Fm-3m", "property": "surface energy and band edges", "of": {"face": "(1 1 1)", "termination": "half a plane of Mn, with BaO3 at 1.24 Å beneath it as cut"}, "method": {"name": "r²SCAN+U (U = 1.7 eV on Mn and 1 eV on uranium) on a slab", "program": "dft"}, "notes": ["The cut leaves half of one plane on each side, and a face that ends in a whole plane can have very different values.", "The cut breaks 19.3 Ba–O (3.00 Å) and 9.6 Mn–O (2.16 Å) bonds per nm², for the two new faces together.", "With a U, the d or f electrons at a face may have several states, and no other was sought.", "The slab is bare and stoichiometric. A learned potential (PET-OMat) chose its cut and starting positions, from which r²SCAN+U relaxed it, with its middle held.", "The values leave out spin–orbit coupling.", "The remaining notes are on the crystal's structure and ground state.", "In our tests on oxides of divalent Mn or Ni, the gap in r²SCAN with a U was mostly too narrow, by up to 1.8 eV.", "r²SCAN+U can choose the wrong magnetic order, or give one to a crystal that really has none."], "caution": "Some of these results are doubtful; see the notes after them.", "structure": {"cell": {"a": 8.484}, "sites": [["Ba", "8c", 0.25, 0.25, 0.25], ["Mn", "4a", 0, 0, 0], ["U", "4b", 0.5, 0.5, 0.5], ["O", "24e", 0.2542, 0, 0]], "relaxed_in": "r²SCAN+U (U = 1.7 eV on Mn and 1 eV on uranium)", "starting_structure": "a calculated one from the Materials Project", "slab": {"atoms": 100, "thickness_A": 24.5, "surface_cell": {"a": 6.0, "b": 10.39, "gamma": 90.0}}}, "values": {"surface_energy_J_per_m2": null, "ionisation_energy_eV": null, "electron_affinity_eV": null}, "ground_state": {"method": "r²SCAN+U", "program": "dft", "energy_above_hull_meV_per_atom": 0, "magnetic_order": "ferromagnetic"}, "notes_on_the_results": {"notes": ["More than 3.5 Å below the face, neighbouring atoms move 0.5 Å against each other as the slab relaxes, so it may no longer be a piece of this crystal. So its figures are unreliable, and none is given as a value."], "on_the_method": {"known_error": "None applies, since it gives no value."}}, "run_times": {"this_property": ["The learned potential PET-OMat, first guess at the structure, which DFT may not use (10 atoms): 12 s on 4 vCPUs (AMD EPYC).", "The learned potential PET-OMat, screening and relaxations of candidate slabs, 4 runs (at most 96 atoms): from 56 s (1 face) to 3.1 min (8 faces) on 16 vCPUs (AMD EPYC), summing to 7.0 min.", "r²SCAN+U single point, 12 runs (spin-polarised): from 23 s (10 atoms, 117 k-points) to 21 min (90 atoms, 9 k-points, cell with vacuum) on 16 vCPUs (AMD EPYC), summing to 54 min.", "r²SCAN+U single point, 2 runs (spin-polarised, cell with vacuum): 4.1 min (100 atoms, 15 k-points) and 7.1 min (90 atoms, 16 k-points) on 32 vCPUs (AMD EPYC).", "r²SCAN+U single point, 4 runs (spin-polarised): from 32 s (10 atoms, 96 k-points) to 1.8 min (30 atoms, 9 k-points, cell with vacuum) on 4 vCPUs (AMD EPYC), summing to 4.2 min.", "r²SCAN+U relaxation in a fixed cell, 7 runs (spin-polarised, cell with vacuum): from 1.7 min (30 atoms, 9 k-points, 5 steps) to 72 min (90 atoms, 9 k-points, 12 steps) on 16 vCPUs (AMD EPYC), summing to 1.8 h.", "r²SCAN+U relaxation in a fixed cell (100 atoms, 12 k-points, spin-polarised, cell with vacuum, 12 steps): 30 min on 32 vCPUs (AMD EPYC).", "r²SCAN+U single point with band energies, 2 runs (spin-polarised, cell with vacuum): 7.2 min (100 atoms, 15 k-points, bands at 18 k-points) and 12 min (90 atoms, 16 k-points, bands at 15 k-points) on 32 vCPUs (Intel Xeon).", "r²SCAN+U single point with band energies (10 atoms, 4×4×4 k-mesh, bands at 1 k-point, spin-polarised): 10 s on 4 vCPUs (AMD EPYC).", "r²SCAN+U single point with band energies, 2 runs (50 atoms, 25 k-points, spin-polarised, cell with vacuum): 5.1 min (bands at 28 k-points) and 5.3 min (bands at 17 k-points) on 16 vCPUs (AMD EPYC).", "HSE06 single point with band energies (10 atoms, 4×4×4 k-mesh, bands at 1 k-point, spin-polarised): 45 s on 16 vCPUs (AMD EPYC).", "HSE06 single point (60 atoms, 4 k-points, spin-polarised, cell with vacuum): 72 min on 32 vCPUs (AMD EPYC).", "HSE06 single point, 2 runs (30 atoms, 9 k-points, spin-polarised, cell with vacuum): 29 to 30 min each on 16 vCPUs (AMD EPYC).", "Together these used 135 vCPU-hours.", "These runs were for 4 cuts of its faces together."]}}